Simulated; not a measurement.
{"what": "The passage of one Pb atom through monolayer 1H-MoS₂ with a 21.8° tilt boundary of pentagons and heptagons, with S–S bonds.", "series": ["Metals through monolayer 1H-MoS₂ with a 21.8° tilt boundary of pentagons and heptagons, with S–S bonds (the metal changes)", "Pb through openings in monolayer 1H-MoS₂ (the opening changes)"], "method": "Plane-wave PAW DFT in our DFT code, with a smooth cutoff about 450 eV, Gaussian smearing of 0.01 eV, a dipole correction and a search for lower electronic states at each minimum and top. Structures, and every value that names no other method, are from r²SCAN+rVV10 on Γ alone, at its own lattice constant. The values of HSE06+rVV10, rev-vdW-DF2, RPBE are single points at those structures, and not their own minima or saddles. HSE06's rVV10 has our DFT code's own fitted damping. RPBE has no dispersion. Each value under energies includes the change that r²SCAN+rVV10 gave on a Γ-centred 3×3 k-mesh. The periodic cell is neutral, with one guest, and the sheet free-standing, with no substrate, metal film or field. Energies are static, with no zero-point or thermal terms, and with collinear spin and no spin–orbit coupling.", "search": "The learned potential PET-MAD-S 1.6 proposed the structures: it dropped the atom on up to ten spots of each face (or of one, where they're alike) and put it at 16 random places in the sheet, all within 2.6 Å of the defect's middle, and relaxed 6 ways through, of which 1 had its minima relaxed in DFT. The minima and tops given here were then relaxed in r²SCAN+rVV10, with every atom free and the cell fixed, the tops by a climbing elastic band. The atom was also dropped into the widest channel in r²SCAN+rVV10 itself. The path is the lowest over all those hops, which may be joined through copies by symmetry. Hops that looked far lower than the highest weren't climbed. No path was tried on which the atom stays behind in place of one of the sheet's, so a lower route may exist. The landings and the path were chosen on the coarser k-mesh. In choosing the deepest minimum, one more within 0.15 eV of the lowest was also compared on the finer one.", "lab_check": "The barriers are unchecked, as we found no measured one for a metal's passage through a known opening. Against related measurements, mostly on supported sheets or bulk crystals, r²SCAN+rVV10 missed two of our marks. Taking a top under the free atom's energy plus 0.3 eV as passable, it gave 4 of 5 reported outcomes (3 of them inferred with DFT's help), but not the only one that was blocked, Au at bilayer silica. For K on graphene it gave a binding 46% (0.46 eV) stronger, and a height just over 7% lower, than those on graphite, against marks of 25% and 7%. It met our marks on 6 bond lengths in graphene's holes (1.2% off on average; 4 are EXAFS fits of N-doped carbon powders) and on adatoms' sites and magnetism (5 of 6 right, but not Co's site).", "known_errors": "The search can miss a lower path or minimum. A second one, with other random starts and twice the effort, moved 5 of 58 random cases' barriers by over 0.1 eV: one down by 0.4 eV (53%), and four up by 8 to 14%. Another learned potential led DFT to a barrier over 0.1 eV lower in 2 of 27 (by 4 to 5%), and to such a deeper minimum in 1 of 28 (by 7% of its binding). Cells about twice as large moved 10 barriers by 0.05 eV on average (1.5% of their mean, but 45% of the smallest), and their binding energies by up to 7%, though the cases that depend most on the k-mesh weren't among them. In 4 cases VASP, on the same structures, differed by up to 0.02 eV in the barrier (at most 8%) and up to 0.13 eV in the binding energy (29% of that one).", "definitions": "A minimum counts if the guest has pulled none of the sheet's atoms from its place and lies within 3.4 Å of the defect's axis, or else only where no other was found. A landing is the lowest such one that an atom dropped from that side relaxed into, which can lie within the sheet, or at which the proposed paths stopped at over 2.1 Å from the middle on that side, if the way from there has the same top. A barrier is the path's top over that landing, so it leaves out the energy to get away again afterwards. The binding energy is the free atom's and the empty sheet's, less that of the deepest minimum that counts, which needn't lie on the path. A height is over the sheet's middle plane, as that lies about the atom. The solid metal is fcc Pb.", "empty_sheet": {"cell": "Mo40S80", "unstrained_lattice_constant_A": 3.172, "faces_are_alike": true, "widest_straight_channel_radius_to_the_nuclei_A": 2.02, "cell_moment_muB": {"r²SCAN+rVV10": 0.0, "HSE06+rVV10": 0.0, "rev-vdW-DF2": 0.0, "RPBE": 0.0}, "highest_filled_and_lowest_empty_level_from_the_upper_vacuum_eV": {"r²SCAN+rVV10": [-5.43, -5.31], "HSE06+rVV10": [-5.77, -5.17]}, "about": "The cell holds two opposed boundaries, 10.5 Å apart, and its sides were relaxed before the guest came. The second has the other element's like bonds, and the levels can be its."}, "free_atom_moment_muB": {"r²SCAN+rVV10": 2.0, "HSE06+rVV10": 2.0, "rev-vdW-DF2": 2.0, "RPBE": 2.0}, "energies": {"barrier_from_above_eV": {"r²SCAN+rVV10": 2.98, "HSE06+rVV10": 2.59, "rev-vdW-DF2": 2.89, "RPBE": 3.38}, "binding_energy_eV": {"r²SCAN+rVV10": 2.42, "HSE06+rVV10": 2.7, "rev-vdW-DF2": 2.42, "RPBE": 1.62}, "top_over_the_free_atom_eV": {"r²SCAN+rVV10": 0.56, "HSE06+rVV10": -0.11, "rev-vdW-DF2": 0.48, "RPBE": 1.76}, "deepest_minimum_over_the_solid_metal_eV": {"r²SCAN+rVV10": 0.68}, "top_over_the_solid_metal_eV": {"r²SCAN+rVV10": 3.66}, "deepest_minimum_over_an_adatom_on_the_perfect_sheet_eV": {"r²SCAN+rVV10": -1.31, "HSE06+rVV10": -1.6, "rev-vdW-DF2": -1.25, "RPBE": -1.03}, "top_over_an_adatom_on_the_perfect_sheet_eV": {"r²SCAN+rVV10": 1.67, "HSE06+rVV10": 0.99, "rev-vdW-DF2": 1.64, "RPBE": 2.35}}, "agreement": {"barrier_from_above": "The 4 functionals span 0.79 eV (27% of r²SCAN+rVV10's value), and agree on the sign.", "binding_energy": "The 4 functionals span 1.08 eV (45% of r²SCAN+rVV10's value), and agree on the sign.", "top_over_the_free_atom": "The 4 functionals span 1.87 eV (334% of r²SCAN+rVV10's value), and differ in sign."}, "rates": {"about": "log₁₀ of the passages a second of an atom at the upper landing, by Arrhenius's law with an assumed, and not calculated, attempt frequency of 10¹³ per second. It leaves out getting away on the far side, and the atom's leaving by easier ways.", "at_100_C": {"r²SCAN+rVV10": -27.2, "HSE06+rVV10": -22.0, "rev-vdW-DF2": -26.0, "RPBE": -32.7, "spread_in_decades": 10.7}, "at_400_C": {"r²SCAN+rVV10": -9.3, "HSE06+rVV10": -6.4, "rev-vdW-DF2": -8.6, "RPBE": -12.3, "spread_in_decades": 5.9}}, "landing_from_above": {"height_A": 3.39, "nearest_neighbours_A": {"S": [2.67, 2.67, 2.71], "Mo": [3.36]}, "guest_hirshfeld_moment_muB": 0.0, "guest_bader_charge_e": 1.06, "largest_move_of_a_sheet_atom_A": 0.24, "cell_moment_muB": {"r²SCAN+rVV10": 2.0, "HSE06+rVV10": 2.0, "rev-vdW-DF2": 1.79, "RPBE": 1.95}, "about_the_moments": "On the finer k-mesh r²SCAN+rVV10 gives the cell 0.0 μB, so these moments, and the splitting of any levels, come partly from the coarser one.", "highest_filled_and_lowest_empty_level_from_the_upper_vacuum_eV": {"r²SCAN+rVV10": [-5.09, -5.02], "HSE06+rVV10": [-5.37, -4.98]}}, "top_of_the_path": {"height_A": 0.0, "nearest_neighbours_A": {"S": [2.59, 2.59, 2.59, 2.59], "Mo": [2.68, 2.68, 2.73]}, "guest_hirshfeld_moment_muB": 0.0, "guest_bader_charge_e": 0.86, "sheet_bonds_opened": ["S–S from 2.07 to 3.06 Å", "S–S from 2.07 to 3.06 Å"], "largest_move_of_a_sheet_atom_A": 0.5, "cell_moment_muB": {"r²SCAN+rVV10": 2.0, "HSE06+rVV10": 0.0, "rev-vdW-DF2": 1.99, "RPBE": 2.0}, "about_the_moments": "On the finer k-mesh r²SCAN+rVV10 gives the cell 0.0 μB, so these moments, and the splitting of any levels, come partly from the coarser one.", "highest_filled_and_lowest_empty_level_from_the_upper_vacuum_eV": {"r²SCAN+rVV10": [-5.52, -5.42], "HSE06+rVV10": [-5.83, -5.38]}, "energy_of_bending_the_sheet_alone_eV": 3.27}, "path": {"about": "From above to below, in r²SCAN+rVV10, without the finer mesh. Energies count from the landing from above, and the images' include the smearing's entropy.", "steps": [{"minimum_eV": 0.0, "height_A": 3.39, "nearest_neighbours_A": {"S": [2.67, 2.67, 2.71], "Mo": [3.36]}}, {"hop": "not climbed, as it looked far lower than the highest"}, {"minimum_eV": 0.13, "height_A": 3.24, "nearest_neighbours_A": {"S": [2.71, 2.71, 2.81, 2.81]}}, {"hop": "climbed", "top_eV": 2.98, "images_height_A": [3.24, 2.96, 1.46, 0.79, 0.0, -0.77, -1.45, -2.96, -3.24], "images_eV": [0.13, 0.37, 2.92, 2.74, 2.98, 2.75, 2.92, 0.37, 0.13], "images_cell_moment_muB": [2.0, 2.0, 2.0, 2.0, 2.0, 2.0, 2.0, 2.0, 2.0], "its_dips_relaxed": [{"minimum_eV": 2.71, "height_A": 0.89, "nearest_neighbours_A": {"S": [2.45, 2.45], "Mo": [2.77, 2.77, 2.84]}}, {"minimum_eV": 2.71, "height_A": -0.9, "nearest_neighbours_A": {"S": [2.45, 2.45], "Mo": [2.77, 2.77, 2.84]}}]}, {"minimum_eV": 0.13, "height_A": -3.24, "nearest_neighbours_A": {"S": [2.71, 2.71, 2.81, 2.81]}}, {"hop": "not climbed, as it looked far lower than the highest"}, {"minimum_eV": 0.0, "height_A": -3.39, "nearest_neighbours_A": {"S": [2.67, 2.67, 2.71], "Mo": [3.36]}}], "crosses_this_far_from_the_axis_A": 0.7}, "structures": {"about": "Cartesian positions in Å, from r²SCAN+rVV10, of the guest and of 24 of the sheet's atoms about its way.", "cell": [[16.932, 0.0, 0.0], [0.0, 20.971, 0.0], [0.0, 0.0, 17.0]], "empty": ["Mo -0.55 2.23 0.00", "S -1.19 3.98 1.54", "S -1.19 3.98 -1.54", "S -1.87 1.04 1.67", "S -1.87 1.04 -1.67", "S 1.22 1.80 1.53", "S 1.22 1.80 -1.53", "Mo 2.41 3.28 0.00", "Mo -0.55 -2.23 0.00", "S 1.22 -1.80 1.53", "S 1.22 -1.80 -1.53", "S -1.87 -1.04 1.67", "S -1.87 -1.04 -1.67", "S -1.19 -3.98 1.54", "S -1.19 -3.98 -1.54", "S -4.79 0.00 1.56", "S -4.79 0.00 -1.56", "Mo 2.41 -3.28 0.00", "S -4.27 3.06 1.59", "Mo -3.67 1.41 0.00", "Mo 1.90 0.00 0.00", "S 3.68 0.00 1.56", "S 3.68 0.00 -1.56", "Mo -3.67 -1.41 0.00"], "landing_from_above": ["Pb -0.57 2.42 3.45", "Mo -0.62 2.39 0.09", "S -1.26 4.21 1.60", "S -1.22 4.07 -1.50", "S -1.81 1.00 1.57", "S -1.82 1.09 -1.55", "S 1.26 1.77 1.57", "S 1.19 1.73 -1.37", "Mo 2.40 3.31 0.05", "Mo -0.56 -2.36 0.04", "S 1.26 -1.86 1.56", "S 1.25 -1.80 -1.46", "S -1.78 -1.21 1.68", "S -1.78 -1.03 -1.56", "S -1.19 -4.11 1.55", "S -1.19 -4.04 -1.56", "S -4.72 -0.01 1.62", "S -4.71 0.01 -1.52", "Mo 2.43 -3.32 0.02", "S -4.30 3.09 1.64", "Mo -3.66 1.45 0.06", "Mo 2.00 -0.08 0.07", "S 3.75 -0.03 1.64", "S 3.72 -0.01 -1.53", "Mo -3.62 -1.42 0.04"], "top_of_the_path": ["Pb -0.66 0.00 0.00", "Mo -0.61 2.68 0.00", "S -1.19 4.33 1.57", "S -1.19 4.33 -1.57", "S -1.90 1.53 1.67", "S -1.90 1.53 -1.67", "S 1.27 1.92 1.50", "S 1.27 1.92 -1.50", "Mo 2.45 3.39 0.00", "Mo -0.61 -2.68 0.00", "S 1.27 -1.92 1.50", "S 1.27 -1.92 -1.50", "S -1.90 -1.53 1.67", "S -1.90 -1.53 -1.67", "S -1.19 -4.33 1.57", "S -1.19 -4.33 -1.57", "S -4.69 0.00 1.57", "S -4.69 0.00 -1.57", "Mo 2.45 -3.39 0.00", "S -4.33 3.15 1.58", "Mo -3.69 1.51 0.00", "Mo 2.07 0.00 0.00", "S 3.74 0.00 1.62", "S 3.74 0.00 -1.62", "Mo -3.69 -1.51 0.00"]}, "run_times": ["relaxation with r²SCAN+rVV10 in our DFT code (3 atoms): 6 s on 8 vCPUs (AMD EPYC).", "starting structures, relaxed by the learned potential PET-MAD-S 1.6 (120 atoms): 83 s on 4 vCPUs (AMD EPYC).", "relaxation with r²SCAN+rVV10 in our DFT code (120 atoms): 51 s on 16 vCPUs (AMD EPYC).", "r²SCAN+rVV10 relaxations in our DFT code, with searches for lower electronic states, 9 runs (120 to 121 atoms): 254 to 2,744 s each on 16 vCPUs (AMD EPYC, Intel Xeon).", "a search for resting places and paths, by the learned potential PET-MAD-S 1.6 (121 atoms): 4,666 s on 8 vCPUs (AMD EPYC).", "r²SCAN+rVV10 climbing elastic band in our DFT code, with a search for lower electronic states at its top (121 atoms): 3,437 s on 16 vCPUs (AMD EPYC).", "single points in our DFT code, with searches for lower electronic states, by r²SCAN+rVV10, rev-vdW-DF2, RPBE, 5 runs (1 to 121 atoms): 247 to 4,294 s each on 16 vCPUs (AMD EPYC, Intel Xeon, Intel Xeon 6975P-C).", "HSE06+rVV10 single point in our DFT code, started from r²SCAN+rVV10's, with searches for lower electronic states, 2 runs (121 atoms): 154 to 157 s each on one H100.", "single points in our DFT code, with searches for lower electronic states, by r²SCAN+rVV10 (120 atoms): 1,357 s on 16 vCPUs (AMD EPYC).", "HSE06+rVV10 single point in our DFT code, started from r²SCAN+rVV10's, with searches for lower electronic states, 2 runs (1 to 120 atoms): 20 to 134 s each on one H200.", "r²SCAN+rVV10 relaxation of the solid metal in our DFT code (1 atoms): 16 s on 8 vCPUs (AMD EPYC)."]}